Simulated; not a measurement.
{"formula": "Ta3Nb4W", "space_group": "P4/mmm", "property": "relaxed structure and formation energy", "method": {"name": "r²SCAN", "program": "dft", "known_error": "On alloys and other crystals with few anions or none in our tests, it missed measured formation enthalpies by 0.05 eV per atom and volumes by 1.5% on average. Its competing phases and elements may have used any of our builds. Put on one zero, their energies agreed within 0.13 meV per atom in nine of ten, but about one magnetic run in fifty ended in another state."}, "notes": ["A learned potential took the relaxation's first steps, and DFT finished it. No distortion of lower symmetry was looked for, except any that an order of spins or orbitals brings, so the crystal may be unstable against one.", "The values with spin–orbit coupling rest on a further run, with no atom moved. All the others leave it out.", "The hull is built from a list of measured and predicted phases of these elements, in the same method. Most of those were relaxed by a learned potential and then loosely by DFT, which in a few left the potential's cell as it was.", "In our tests the cohesive energies of 22 transition metals missed by 0.4 eV per atom on average, and a compound carries its elements' errors in proportion.", "The states at the Fermi level are averaged over about 0.1 eV.", "A label such as Ta1 counts that element's sites, in the structure's order.", "The formation energy is relative to bcc Ta, bcc Nb and bcc W.", "Our list of phases has no other structure of this formula, so none was compared."], "values": {"formation_energy_eV_per_atom": 0.0, "energy_above_hull_meV_per_atom": 32, "cohesive_energy_eV_per_atom": 7.2, "band_gap_eV": 0.0, "states_at_fermi_level_per_eV_per_atom": 1.16, "unenhanced_sommerfeld_coefficient_mJ_per_K2_per_mol_of_atoms": 2.74, "density_g_per_cm3": 12.89, "volume_Å3_per_atom": 17.69, "magnetic_order": "none", "formation_energy_with_spin_orbit_eV_per_atom": 0.002, "band_gap_with_spin_orbit_eV": 0.0, "states_at_fermi_level_with_spin_orbit_per_eV_per_atom": 1.19, "dimensions_of_bonding": 3, "is_polar": false, "nearest_neighbours_Å": {"Nb–W": 2.83, "Ta–Nb": 2.83}, "neighbours": {"Ta1": "8 Nb at 2.86 Å and 6 Ta (4 at 3.28 and 2 at 3.29 Å)", "Ta2": "8 Nb at 2.83 Å, 4 W at 3.28 Å and 2 Ta at 3.29 Å", "Ta3": "8 Nb at 2.86 Å, 4 Ta at 3.28 Å and 2 W at 3.29 Å", "Nb": "6 Ta (2 at 2.83 and 4 at 2.86 Å), 2 W at 2.83 Å and 6 Nb (1 at 3.22, 4 at 3.28 and 1 at 3.35 Å)", "W": "8 Nb at 2.83 Å and 6 Ta (4 at 3.28 and 2 at 3.29 Å)"}, "lowest_mixture_of_other_formulas": [{"formula": "Ta3W", "space_group": "Immm", "share_of_atoms": 0.5, "formation_energy_eV_per_atom": -0.064, "structure_is_from": "Alexandria"}, {"formula": "Nb", "share_of_atoms": 0.5}], "energy_above_that_mixture_meV_per_atom": 32}, "structure": {"cell": {"a": 4.641, "c": 6.57}, "sites": [["Ta", "1a", 0, 0, 0], ["Ta", "1b", 0, 0, 0.5], ["Ta", "1c", 0.5, 0.5, 0], ["Nb", "4i", 0, 0.5, 0.2546], ["W", "1d", 0.5, 0.5, 0.5]], "relaxed_in": "r²SCAN", "before_relaxation": {"source": "a calculated one from the Alexandria database", "space_group": "P4/mmm", "cell": {"a": 4.652, "c": 6.616}, "sites": [["Ta", "1a", 0, 0, 0], ["Ta", "1b", 0, 0, 0.5], ["Ta", "1c", 0.5, 0.5, 0], ["Nb", "4i", 0, 0.5, 0.2543], ["W", "1d", 0.5, 0.5, 0.5]]}}, "notes_on_the_results": {"notes": ["The relaxed crystal is itself among the listed phases, one from Alexandria.", "No lower state came from starting with parallel or opposed spins."]}, "run_times": {"relaxation_and_ground_state": ["The learned potential PET-MAD, first guess at the structure, which DFT may not use (8 atoms): 10 s on 4 vCPUs (Intel Xeon).", "r²SCAN single point, 18 runs (8 atoms): from 8 s to 16 s (both of those: 216 k-points, spin-polarised, light settings) on 4 vCPUs (AMD EPYC), summing to 3.7 min.", "r²SCAN single point, 2 runs (16 atoms, 108 k-points, spin-polarised, light settings): 11 s each on 16 vCPUs (AMD EPYC).", "r²SCAN relaxation (8 atoms, 256 k-points, 5 steps): 18 s on 4 vCPUs (AMD EPYC).", "r²SCAN relaxation (8 atoms, 640 k-points, 4 steps): 9 s on 16 vCPUs (AMD EPYC).", "r²SCAN single point with band energies (8 atoms, 288 k-points, bands at 157 k-points): 14 s on 4 vCPUs (AMD EPYC).", "r²SCAN single point with density of states (8 atoms, 245 k-points, 1,960-point k-mesh for the density of states): 15 s on 4 vCPUs (AMD EPYC).", "r²SCAN+SOC single point with density of states (8 atoms, 245 k-points, 1,960-point k-mesh for the density of states): 16 s on 16 vCPUs (AMD EPYC).", "Together these used 31 vCPU-minutes."]}}